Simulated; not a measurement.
{"formula": "RbTh2Se6", "space_group": "Immm", "property": "Bader charges", "method": {"name": "r²SCAN+rVV10, with Bader's analysis of the density", "program": "our DFT code", "known_error": "In our tests on over 100 crystals, our DFT code's and VASP's mean charges of an element differed by 0.01 e in the median, and by about 0.3 e at most, in perchlorates, where our DFT code's match a calculation with all the electrons."}, "notes": ["Sites are numbered by element in the order of the structure's list, and are given only where an element's atoms differ by 0.05 e or more.", "A Bader charge is not an oxidation state: in a salt it's usually smaller, and in an alloy it also counts how the atoms share the space.", "Our own script averages the atoms' charges, and gives any maximum of the density on a bond between two like atoms of a non-metal or metalloid to those atoms.", "Electrons between the atoms, as in an electride, count as an atom's unless the density has a maximum there.", "The values leave out spin–orbit coupling."], "structure": {"cell": {"a": 4.229, "b": 5.564, "c": 22.504}, "sites": [["Rb", "2a", 0, 0, 0], ["Th", "4j", 0.5, 0, 0.3213], ["Se", "4i", 0, 0, 0.2284], ["Se", "8l", 0, 0.2455, 0.3941]], "relaxed_in": "r²SCAN+rVV10", "starting_structure": "a calculated one from the Materials Project"}, "values": {"mean_charges_e": {"Rb": 0.82, "Th": 2.23, "Se": -0.88}, "charges_of_unlike_sites_e": {"Se1": -1.13, "Se2": -0.75}, "mean_basin_volumes_Å3": {"Rb": 27.8, "Th": 21.1, "Se": 31.8}}, "ground_state": {"method": "r²SCAN+rVV10", "program": "our DFT code", "energy_above_hull_meV_per_atom": 0, "magnetic_order": "none"}, "run_times": {"this_property": ["Our DFT code, r²SCAN+rVV10 single point with Bader charges (9 atoms, 392 k-points): 17 s on 16 vCPUs (AMD EPYC)."]}}